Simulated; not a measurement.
{"film": "amorphous In–Zn oxide (In:Zn = 1:1)", "defect": "one added H", "series": "Added H atoms in amorphous In–Zn oxide (In:Zn = 1:1), from site to site", "method": "Plane-wave PAW DFT in our DFT code, at the one k-point (¼, ¼, ¼) and at the film's own fixed lattice. r²SCAN found the structures, with the middle of a smooth cutoff at 330 eV in the searches and then at 540 eV. HSE06, DD-PBE0 and HISS are single points at those structures, at 510 eV. DD-PBE0 has 1/ε∞ = 0.248 of exact exchange, by the film's calculated ε∞, and HISS is a double range-separated hybrid. An even number of electrons was relaxed without spin, and then tested for a lower magnetic state in r²SCAN, but in the hybrids only at saddles with a narrow gap. \"HSE06, relaxed\" is no single point, but has each structure converged again in HSE06. At each charge DFT relaxed starting structures about the site, and for a full shell that stayed there a learned potential proposed more. The lowest form at the site was taken, which needn't be the lowest in the cell. Where hops were searched, it then settled, step by step, into any lower minimum that it reaches with its electrons kept, either over less than 0.2 eV or, if that minimum is no hop away, by a way no higher than its lowest hop. Values are for the settled form unless they say otherwise. H was searched throughout one sphere, of radius 3.5 Å about an O, so its forms lie at different places. At +1 it's a hydroxyl. At −1 it was searched as H⁻ on metal, and separately as a hydroxyl beside two electrons that metals trap within 4.2 Å of the H, and a level takes the lower of those in each method unless it says otherwise. That second search mostly began by drawing two metals together as the O between them made way. It had no learned potential, hops or settling, so how fast its form arises is unknown, and charge 0 wasn't started from it. A formation energy has the Fermi level at the conduction edge, counts O from ½O₂ and H from ½H₂ at rest, and has Kumagai and Oba's correction for a charge's images. A level (q/q′) is the Fermi level at which those charges tie. Levels are counted from the same method's conduction edge in the perfect cell, with its atoms at rest, so a negative one is in the gap and a positive one in the band. That edge is at Γ, from a 2×2×2 mesh. Electrons that spread over more than a quarter of the atoms are the band's, and give no value. Atoms' shares and charges, lengths and harmonic wavenumbers are r²SCAN's. A free energy adds the ideal gas and three modes for each atom that comes or goes, and no other change in the film's vibrations or edges. To see whether the glass itself had relaxed, each full shell's form was undone, with any missing O put back in the best of up to 25 holes. A form one hop away wasn't, and may include such a gain. It's the end of one of the lowest few hops, and others may end lower. In, Ga and Zn count as bonded to O within 2.65, 2.35 and 2.5 Å, and to H within 2.45, 2.2 and 2.25. A bond to O is broken or made if it passes that by 0.15 Å on both sides. Coordinates are in Å from the O, the vacant site, the H or the middle of two H.", "film's_making": "The film is modelled by 7 cubic, periodic and stoichiometric cells of 162 atoms, with no surface and no hydrogen of their own. A learned potential cooled each from a melt, at 10 K/ps from 1,900 to 700 K, at no pressure. 5 more of this film's cells were dropped for beginning to crystallise. r²SCAN relaxed the cells to zero pressure, though a cube keeps a shear stress of about 1 GPa, and aged them: it put a vacancy (neutral, and +2) or a proton at each O, or a hydride beside each metal atom, relaxed, undid that and relaxed again, and kept any form that was over 0.04 eV lower with no O–O or metal–metal bond. A wider search can still find lower ones. A sputtered or ALD film isn't made so, and its structure may differ.", "known_errors": "At 34 sites r²SCAN's search was repeated with twice the effort and another seed. Of their 60 forms, 49 kept their energy within 0.05 eV. Seven came out lower, by up to 0.4 eV (about 30% of r²SCAN's gap), and four higher, by up to 0.75. Forms in five compositions were relaxed again in cells eight times as large, in r²SCAN at the lower cutoff and with no new search. Some bare vacancies then gave their electrons to the band, and fell by 0.4 to 1.5 eV (30% of r²SCAN's gap or more), so the small cell can hold forms that a film wouldn't. They were all three neutral ones whose filled level lay within 0.3 eV of the conduction edge, three of 13 from there to 0.7, and seven of nine at +1 within 0.6, but none of 13 deeper forms. With electrons kept at the defect, 39 levels moved by 0.05 eV (root mean square; 4% of that gap), and 81 formation energies by 0.06, but 20 others, in which more than five atoms move over 0.5 Å, by 0.18 (15%). At the same structures, 16 r²SCAN levels differed in VASP by 0.04 eV, and 40 formation energies by 0.07 (root mean squares; 3 and 5% of the gap). From each method's conduction edge, 29 levels lay on average 0.57 eV higher in r²SCAN than in the RPA with G₀W₀'s edge, and 0.40 higher in HSE06 (19 and 14% of G₀W₀'s gap). DD-PBE0's and HISS's differed from the RPA's by 2 and 5% of it (root mean squares), though their gaps are 17% wider. Those tests were made before the hydroxyl was searched at −1. With about twice the starts its energy stayed within 0.05 eV at 17 of 24 sites, fell at six, by up to 0.3 eV (about 25% of r²SCAN's gap), and rose at one, by 0.4. A site then also starts from the whole cell's other minima, which lowered about one in eight, by a median of 0.3 eV and up to 1.2. Others may be missed by as much. In cells eight times as large, 20 forms with two electrons trapped beside one H were relaxed again too. Five of the nine whose filled level lay over r²SCAN's conduction edge or within 0.3 eV of it gave them to the band, but none of 11 deeper ones. With their electrons kept, their levels moved by 0.05 eV (root mean square; 3% of r²SCAN's gap). With the hydroxyl, 13 r²SCAN levels differed in VASP by 0.02 eV (2% of the gap), and 11 lay on average 0.57 eV over the RPA's, HSE06's 0.36 over, DD-PBE0's 0.04 under and HISS's 0.06 over (19, 12, 1 and 2% of G₀W₀'s gap). The correction for images puts its whole charge at the H, which by a model of two point charges lowers its level by about 0.02 eV.", "lab_check": "We found no measured thermodynamic level or formation energy of this defect in an amorphous film, so those and their trends with composition are unchecked. r²SCAN and HSE06 make H a shallow donor in crystalline ZnO, In₂O₃ and β-Ga₂O₃, as H or muonium is observed to be, while DD-PBE0 and HISS put its (+1/−1) level 0.3 eV under β-Ga₂O₃'s conduction edge. In dense amorphous InGaZnO₄ each method makes the lowest H⁺ stabler than the lowest H⁻ up to the conduction edge, in all eight cells, and in HSE06 no neutral atom was stable at any of 58 sites, as measured carriers and muons imply. A hydroxyl beside two trapped electrons, which was searched after that check, is stabler than the cell's lowest H⁺ at the edge in one of them in DD-PBE0 and HISS, and in none in r²SCAN or HSE06. With no bar set, H⁻'s filled level there (at the 50 or so sites where it stood out from the valence band) was on average 27% shallower in HSE06 than a measured state that grows with H but may be OH's, and 3 to 6% deeper in HISS and DD-PBE0. Five of hydrogen's harmonic wavenumbers in crystalline ZnO and In₂O₃ were 5.3% from measured ones in r²SCAN (root mean square, with the stretches' anharmonicity taken out), which just misses our bar of 5%. HSE06's gap of amorphous InGaZnO₄ is 21% under measured ones, and DD-PBE0's and HISS's are 8 to 9% over.", "cell": {"atoms": "In36 Zn36 O90", "side_Å": 12.82, "film's_density_g/cm³": 6.32}, "site": "cell 1, site 87, an O that was chosen at random, apart from its cell's others", "cell's_gap_eV": {"r²SCAN": 1.0, "HSE06": 2.09, "DD-PBE0": 2.76, "HISS": 2.97, "HSE06, relaxed": 2.17}, "calculated_static_permittivity_in_the_correction": 14.6, "charges": [{"charge": "+1", "starting_structures": "54, of which 9 went to another place or bonding", "hydrogen_is": "a hydroxyl", "hydrogen": [{"nearest_O_Å": 0.971, "next_O_Å": 2.34, "between_those_O_Å": 3.28, "nearest_O's_metals": "Zn at 2.08 Å (4 O), Zn at 2.08 Å (4 O), Zn at 2.23 Å (4 O)", "Bader_charge_e": 0.58}], "from_the_chosen_site_Å": 2.85, "film's_change": {"furthest_move": "Zn by 0.98 Å", "move_over_0.5_Å": "1 Zn and 3 O", "bonds_broken": "2 In–O and 1 Zn–O", "bonds_made": "1 In–O and 1 Zn–O"}, "atoms_within_3.5_Å_xyz": "H 0.00 0.00 0.00; O 0.45 -0.44 -0.74; O -0.48 1.41 1.81; Zn -1.17 -1.16 -1.82; Zn -0.33 2.58 0.23; Zn 1.30 0.89 -2.09; Zn 2.29 -1.34 0.13; O -1.26 1.99 -1.31; Zn 1.11 0.39 2.44; O -1.77 -1.26 1.68; Zn -2.29 0.58 1.87; O 2.71 0.09 1.42; O -2.22 -2.44 -0.87; O 1.59 3.04 0.03", "H's_wavenumbers_cm⁻¹": [3654, 867, 698], "formation_energy_eV": {"r²SCAN": -1.32, "HSE06": -1.12, "DD-PBE0": -0.83, "HISS": -0.72}, "of_which_the_images'_correction_in_r²SCAN_eV": 0.08}, {"charge": "0", "searched_without": "any start from the hydroxyl beside trapped electrons, which with one electron may be a form too, and the lowest", "starting_structures": "2, of which 1 trapped their charge elsewhere in the film and 1 gave electrons to the conduction band", "no_form": "r²SCAN found none here, and the hybrids weren't tried."}, {"charge": "−1", "searched_as": "H⁻ on metal", "starting_structures": "45, of which 7 went to another place or bonding and 10 gave electrons to the conduction band", "hydrogen_is": "H on metal", "hydrogen": [{"nearest_O_Å": 2.731, "its_metals": "Zn at 1.67 Å (3 O), In at 1.84 Å (4 O)", "Bader_charge_e": -0.44}], "from_the_chosen_site_Å": 2.96, "film's_change": {"furthest_move": "O by 2.04 Å", "move_over_0.5_Å": "4 O", "bonds_broken": "2 In–O and 1 Zn–O", "bonds_made": "3 In–O"}, "atoms_within_3.5_Å_xyz": "H 0.00 0.00 0.00; Zn 0.93 -0.58 1.26; In -0.26 1.11 -1.45; O -2.29 1.32 -0.68; O 1.10 -2.43 0.98; O 1.79 0.88 -2.09; O 2.68 0.29 1.21; O 0.02 -0.37 2.94; O -1.56 -2.09 -1.52; In -2.92 -0.82 -0.42; Zn 2.76 1.25 -0.48; In -0.53 -3.22 -0.02; O -0.68 2.66 1.93; O -2.16 -2.27 1.26; O -0.33 3.22 -1.27", "H's_wavenumbers_cm⁻¹": [1746, 678, 454], "formation_energy_eV": {"r²SCAN": 0.99, "HSE06": 0.9, "DD-PBE0": 0.59, "HISS": 0.48, "HSE06, relaxed": 0.86}, "of_which_the_images'_correction_in_r²SCAN_eV": 0.1, "to_add_for_a_free_energy_eV": {"for its H, against 0.05 bar of H₂": {"100 °C": 0.29}}}, {"charge": "−1", "searched_as": "a hydroxyl beside two trapped electrons", "starting_structures": "99, of which 60 gave electrons to the conduction band, 11 went to another place or bonding and 5 trapped their charge elsewhere in the film", "hydrogen_is": "a hydroxyl", "hydrogen": [{"nearest_O_Å": 0.972, "next_O_Å": 2.39, "between_those_O_Å": 3.15, "nearest_O's_metals": "Zn at 2.04 Å (4 O), Zn at 2.12 Å (4 O), Zn at 2.21 Å (5 O)", "Bader_charge_e": 0.58}], "trapped_electrons": {"of_the_highest_filled_level": "In with 3 O has 21% (and gains 0.80 e), Zn with 3 O has 16% (and gains 0.34 e)", "closest_of_those_metals": "In–Zn at 2.64 Å, against 3.32 in the perfect film"}, "from_the_chosen_site_Å": 2.57, "film's_change": {"furthest_move": "O by 2.27 Å", "move_over_0.5_Å": "4 O, 1 Zn and 1 In", "bonds_broken": "4 In–O and 3 Zn–O", "bonds_made": "3 In–O and 2 Zn–O"}, "atoms_within_3.5_Å_xyz": "H 0.00 0.00 0.00; O 0.51 -0.35 -0.75; O -1.84 -0.78 1.31; Zn -1.04 -1.04 -1.89; O -0.26 1.80 1.63; Zn 2.38 -1.03 -0.03; Zn 1.25 0.76 2.27; Zn 1.15 1.24 -2.14; O -0.58 2.15 -1.78; Zn -0.23 2.87 -0.02; Zn -2.16 1.11 1.55; O 2.81 0.43 1.24; In -0.69 -2.10 2.38; O -2.08 -2.35 -0.95; O 1.10 -1.07 2.91; O 0.48 -3.23 0.93; Zn 0.43 -3.32 -0.94", "H's_wavenumbers_cm⁻¹": [3641, 942, 604], "trapped_electrons'_Kohn–Sham_level_eV": {"r²SCAN": -0.28, "HSE06": -0.9, "DD-PBE0": -1.54, "HISS": -1.44, "HSE06, relaxed": -0.95}, "formation_energy_eV": {"r²SCAN": -0.18, "HSE06": -0.42, "DD-PBE0": -0.73, "HISS": -0.82, "HSE06, relaxed": -0.45}, "of_which_the_images'_correction_in_r²SCAN_eV": 0.09, "relaxed_at_+1,_in_r²SCAN_at_the_lower_cutoff": {"over_the_form_given_at_+1_eV": 0.32, "film's_furthest_atom_from_its_first_place_Å": 2.28}}], "level_(+1/−1)_from_the_conduction_edge_eV": {"r²SCAN": 0.57, "HSE06": 0.35, "DD-PBE0": 0.05, "HISS": -0.05}, "that_level_with_each_form_at_−1_eV": {"searched as H⁻ on metal": {"r²SCAN": 1.16, "HSE06": 1.01, "DD-PBE0": 0.71, "HISS": 0.6}, "searched as a hydroxyl beside two trapped electrons": {"r²SCAN": 0.57, "HSE06": 0.35, "DD-PBE0": 0.05, "HISS": -0.05}}, "stable_charge_at_the_conduction_edge,_before_any_hop": {"r²SCAN": "+1", "HSE06": "+1", "DD-PBE0": "+1", "HISS": "−1"}, "those_methods_agree_on_it": false, "notes": ["At charge +1, relaxing in HSE06 led to another structure, with a move of 0.7 Å, so that has no value.", "At charge +1, the film doesn't go back once the defect is undone, but in r²SCAN stays 0.07 eV over where it began.", "In the first form at −1, the film doesn't go back once the defect is undone, but in r²SCAN stays 0.95 eV over where it began.", "In the second form at −1, in r²SCAN, the highest filled level lies over the conduction edge or within 0.3 eV of it, so in a larger cell the band may take its electrons.", "In the second form at −1, the film doesn't go back once the defect is undone, but in r²SCAN stays 0.93 eV over where it began."], "note_on_the_runs": "A run of rough relaxations has up to four, with the time of all and the steps of the longest.", "run_times": ["rough r²SCAN relaxations of a search, in our DFT code, 32 runs (162 to 163 atoms): 68 to 552 s each on 8 vCPUs (AMD EPYC, Intel Xeon).", "relaxations with a learned potential, and not DFT, 2 runs (163 atoms): 3 to 6 s each on one shared H100.", "r²SCAN relaxation and single point, in our DFT code, 6 runs (162 to 163 atoms): 160 to 294 s each on 8 vCPUs (AMD EPYC).", "single points in HSE06, DD-PBE0, HISS, with the search for lower states, in our DFT code, 3 runs (162 to 163 atoms): 36 to 62 s each on one H200.", "HSE06 relaxation and single point, in our DFT code, 2 runs (162 to 163 atoms): 19 to 21 s each on one H200.", "r²SCAN force constants by finite differences, in our DFT code, 3 runs (163 atoms): 246 to 916 s each on 8 vCPUs (AMD EPYC, Intel Xeon).", "HSE06 relaxation and single point, in our DFT code, 2 runs (163 atoms): 21 to 23 s each on one H100.", "the molecule H₂ in each method, in our DFT code (2 atoms): 56 s on one H200.", "rough r²SCAN relaxations of a search, in our DFT code, 27 runs (162 to 163 atoms): 197 to 2,223 s each on 4 vCPUs (AMD EPYC, Intel Xeon).", "single points in HSE06, DD-PBE0, HISS, with the search for lower states, in our DFT code (163 atoms): 41 s on one H100.", "rough r²SCAN relaxations of a search, in our DFT code (162 atoms): 13 s on one H200.", "r²SCAN relaxation and single point, in our DFT code (162 atoms): 11 s on one H200.", "single points in r²SCAN, HSE06, DD-PBE0, HISS, with the search for lower states, in our DFT code (162 atoms): 113 s on one H200.", "single points in HSE06, with the search for lower states, in our DFT code (162 atoms): 45 s on one H200."]}